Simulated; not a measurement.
{"formula": "Cu3VO4", "space_group": "I-42m", "property": "second-order optical susceptibility", "method": {"name": "r²SCAN perturbation theory to third order, for the electrons at low frequency with the ions held", "program": "The DFT code, with our own scripts for the figures over directions", "known_error": "The error of these figures isn't known, since our tests against measurement counted no such run."}, "notes": ["The response has local fields but no excitons, and keeps r²SCAN's own gap, which is about 0.4 eV on its k-mesh, though a mesh can miss the band edges.", "A direction in square brackets is a lattice vector's.", "The remaining notes are on the crystal's structure and ground state.", "A real form can lie above another if it is made at high pressure or temperature. DFT can also misrank two forms, as r²SCAN puts rutile above anatase, and hcp Co above bcc.", "r²SCAN binds monovalent Cu in oxides too weakly against divalent Cu and the metal, by about 0.1 eV for each Cu atom in our test against measurement. So it makes Cu₂O unstable against CuO and Cu, though the real one is stable.", "r²SCAN puts Cu's and Ag's filled d levels too high, so such a compound's gap is typically 0.8 to 1.5 eV too narrow, and can close."], "caution": "Some of these results are doubtful; see the notes after them.", "values": {"powder_d_pm_per_V": null, "largest_d_with_pump_and_harmonic_polarised_alike_pm_per_V": null}, "structure": {"cell": {"a": 4.534, "c": 8.929}, "sites": [["Cu", "2a", 0, 0, 0], ["Cu", "4d", 0, 0.5, 0.25], ["V", "2b", 0, 0, 0.5], ["O", "8i", 0.2242, 0.2242, 0.3866]], "relaxed_in": "r²SCAN", "starting_structure": "a calculated one from the Materials Project"}, "ground_state": {"method": "r²SCAN", "program": "dft", "energy_above_hull_meV_per_atom": 53, "magnetic_order": "none"}, "notes_on_the_results": {"notes": ["This run failed a check, so its figures are only in these notes, as calculated, and aren't given as values. In r²SCAN the least direct gap is only 0.55 eV, which is too small for us to rely on a response of third order.", "d = χ⁽²⁾/2 in pm/V, with x, y and z along a, b and c: d₁₄ = −41.7, and symmetry gives the rest.", "Kurtz and Perry's root mean square over orientations, as for a powder, is 35.2 pm/V. With the pump and its harmonic polarised alike, d reaches 48.1 pm/V, along [221].", "The electrons' refractive index at low frequency is 3.142 for light polarised across c and 3.225 along it. Miller's ratio, the powder's d over the cube of the mean susceptibility of 9.05, is 0.048 pm/V.", "The k-points, the basis and the real-space grids leave an error of up to about 6% of the largest entry of χ⁽²⁾. That is the program's own bound, whose part from the k-points was 2 to 25 times the true error in our tests. Where copper's 3d shell is filled, it lies too high in r²SCAN, which tends to make the gap far too narrow, so the electrons' response may be several times too large.", "A vibration at Γ is imaginary, at 53i cm⁻¹, so in r²SCAN the crystal would distort, unless zero-point motion or heat holds it. The values are for the structure as it stands.", "The remaining notes are on the crystal's structure and ground state.", "Another structure of this formula, one built by analogy with a form of Ag₃VO₄, in space group C2/c, lies 24 meV per atom below the crystal."]}, "run_times": {"this_property": ["r²SCAN DFPT Raman tensors and χ⁽²⁾ with their ground state (8 atoms, 5×5×5 k-mesh, 6×6×6 k-mesh for the field's response in a reduced basis): 7.4 min on 16 vCPUs (Intel Xeon)."]}}